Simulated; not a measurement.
{"formula": "Sr2TiSnO6", "space_group": "Fm-3m", "property": "orbital make-up of the electronic states", "method": {"name": "r²SCAN, with Löwdin's projections of the states", "program": "our DFT code", "known_error": "In our tests on 61 crystals, our DFT code and VASP agreed within 0.05 eV on a centre and 1 point on a share nine times in ten, but another choice of orbitals often changes a share by 10 to 60% of itself, and typically moves a centre by 0.1 eV, or by 0.3 for an early metal's d and 0.7 for a metal's p."}, "notes": ["Our DFT code projects the states on free atoms' orbitals, made orthogonal by Löwdin's method, and our own script averages over energy, so counts and shares are approximate.", "A shell's centre is the mean energy of the middle 80% of its filled states, over all its element's atoms, and its marks are the means around their 10% and 90% points. Its count includes its share of the bonds, so a formally empty shell has one too.", "What a shell has below the lowest energy that is counted, as in the 2s bands of N, O and F, is left out, so its count can be short.", "Energies are from the valence-band top, and states are counted down to −12 eV, or −17 for Sn 5s. A shell may have gaps between its marks, so its centre is a mean and needn't be a level. Weight in a distant band can pull a mark far out, and the centre too.", "The shares of the highest filled and the lowest empty state are means over any states that are degenerate with them. Those within 0.3 eV can differ, since a flatter band nearby can outweigh that state.", "The rest of the states lies in shells that aren't named, such as most elements' outer s, or in no orbital, as between the atoms. Most metals' empty p shells aren't projected on, so their neighbours' counts and shares take in part of that weight.", "The empty d shell of Sr is projected on for the shares, and not for the counts.", "The d shell of Sr is wide enough to take in part of the neighbours' states, so its weight in the filled states can be too high.", "These states are calculated without spin–orbit coupling, which would split Sn 5p.", "The remaining notes are on the crystal's structure and ground state.", "In a wide-gap oxide of Ti, V, Nb, Ta, Mo or W, the gap in r²SCAN is typically 0 to 15% below the measured edge of absorption, by our tests."], "structure": {"cell": {"a": 7.968}, "sites": [["Sr", "8c", 0.25, 0.25, 0.25], ["Ti", "4a", 0, 0, 0], ["Sn", "4b", 0.5, 0.5, 0.5], ["O", "24e", 0.2445, 0, 0]], "relaxed_in": "r²SCAN", "starting_structure": "a calculated one from the Materials Project"}, "values": {"filled_shells": {"Ti 3d": {"electrons_per_atom": 2.0, "centre_eV": -3.25, "lower_mark_eV": -4.9, "upper_mark_eV": -1.9}, "Sn 5s": {"electrons_per_atom": 0.6, "centre_eV": -6.64, "lower_mark_eV": -6.9, "upper_mark_eV": -6.1}, "Sn 5p": {"electrons_per_atom": 0.9, "centre_eV": -4.09, "lower_mark_eV": -4.7, "upper_mark_eV": -2.0}, "O 2p": {"electrons_per_atom": 5.1, "centre_eV": -2.1, "lower_mark_eV": -4.5, "upper_mark_eV": -0.6}}, "shares_within_0.3_eV_of_the_valence_band_top_percent": {"O 2p": 98, "Sr 4d": 2, "the rest": 1}, "shares_within_0.3_eV_of_the_conduction_band_bottom_percent": {"Ti 3d": 80, "O 2p": 13, "Sr 4d": 3, "Sn 5p": 1, "the rest": 3}, "shares_of_the_highest_filled_state_percent": {"O 2p": 99, "the rest": 1}, "shares_of_the_lowest_empty_state_percent": {"Ti 3d": 85, "O 2p": 7, "Sr 4d": 5, "the rest": 3}}, "ground_state": {"method": "r²SCAN", "program": "our DFT code", "energy_above_hull_meV_per_atom": 16, "magnetic_order": "none"}, "run_times": {"this_property": ["Our DFT code, r²SCAN single point with density of states, 2 runs (10 atoms, 6×6×6 k-mesh, 12×12×12 k-mesh for the density of states): 6 to 7 s each on 16 vCPUs (AMD EPYC).", "Of these, the runs added for the analysis of the shells (methods run: r²SCAN) used 96 vCPU-seconds.", "Of these, the runs added for the analysis of the band edges (methods run: r²SCAN) used 1.9 vCPU-minutes.", "A calculation may also rest on runs that weren't added for it."]}}